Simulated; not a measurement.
{"formula": "SrRh2As2", "space_group": "I4/mmm", "property": "surface energy and work function", "of": {"face": "(1 0 1)", "termination": "half a plane of Sr, with Rh at 0.96 Å beneath it as cut"}, "method": {"name": "r²SCAN on a slab", "program": "dft"}, "notes": ["The cut leaves half of one plane on each side, and a face that ends in a whole plane can have very different values.", "The cut breaks 15.4 Sr–As (3.31 Å), 7.7 Rh–As (2.45 Å) and 7.7 Rh–Rh (2.86 Å) bonds per nm², for the two new faces together.", "The slab is bare and stoichiometric. A learned potential (PET-OMat) chose its cut and starting positions, from which r²SCAN relaxed it, with its middle held.", "The remaining notes are on the crystal's structure and ground state.", "A real form can lie above another if it is made at high pressure or temperature. DFT can also misrank two forms, as r²SCAN puts rutile above anatase, and hcp Co above bcc."], "caution": "Some of these results are doubtful; see the notes after them.", "structure": {"cell": {"a": 4.044, "c": 12.202}, "sites": [["Sr", "2a", 0, 0, 0], ["Rh", "4d", 0, 0.5, 0.25], ["As", "4e", 0, 0, 0.3629]], "relaxed_in": "r²SCAN", "starting_structure": "a calculated one from the Materials Project", "slab": {"atoms": 40, "thickness_A": 15.4, "surface_cell": {"a": 4.04, "b": 12.85, "gamma": 90.0}}}, "values": {"surface_energy_J_per_m2": null, "work_function_eV": null}, "ground_state": {"method": "r²SCAN", "program": "dft", "energy_above_hull_meV_per_atom": 8, "magnetic_order": "none"}, "notes_on_the_results": {"notes": ["More than 3.5 Å below the face, neighbouring atoms move 0.6 Å against each other as the slab relaxes, so it may no longer be a piece of this crystal. So its figures are unreliable, and none is given as a value.", "The remaining notes are on the crystal's structure and ground state.", "The crystal lies 8 meV per atom above another structure of this formula, one from our own calculations in space group P2_1/c."], "on_the_method": {"known_error": "None applies, since it gives no value."}}, "run_times": {"this_property": ["The learned potential PET-OMat, first guess at the structure, which DFT may not use (5 atoms): 8 s on 4 vCPUs (AMD EPYC).", "The learned potential PET-OMat, screening and relaxations of candidate slabs, 3 runs (at most 112 atoms): from 31 s (1 face) to 1.9 min (12 faces) on 16 vCPUs (AMD EPYC), summing to 3.0 min.", "r²SCAN relaxation in a fixed cell, 5 runs (cell with vacuum): from 14 s (15 atoms, 81 k-points, 4 steps) to 49 s (25 atoms, 45 k-points, 6 steps) on 16 vCPUs (AMD EPYC), summing to 3.2 min.", "r²SCAN single point, 4 runs: from 35 s (5 atoms, 2,156 k-points) to 58 s (5 atoms, 2,254 k-points) on 4 vCPUs (AMD EPYC), summing to 3.1 min.", "r²SCAN single point, 6 runs: from 21 s (10 atoms, 1,100 k-points) to 63 s (25 atoms, 98 k-points, cell with vacuum) on 16 vCPUs (AMD EPYC), summing to 4.2 min.", "Together these used 3.0 vCPU-hours.", "These runs were for 5 cuts of its faces together."]}}